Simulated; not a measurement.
{"formula": "CsCdNpTe3", "space_group": "Cmcm", "property": "relaxed structure and formation energy", "method": {"name": "r²SCAN+rVV10", "program": "dft", "known_error": "On compounds of Pa to Cm in our tests, with or without rVV10, it missed over 50 measured formation enthalpies by 0.07 to 0.08 eV per atom and 147 volumes by 2.2% on average. Its competing phases and elements may have used any of our builds."}, "notes": ["A learned potential took the relaxation's first steps, and DFT finished it. No distortion of lower symmetry was looked for, except any that an order of spins or orbitals brings, so the crystal may be unstable against one.", "The values with spin–orbit coupling rest on a further run, with no atom moved and the spins started along c. All the others leave it out. With Pa to Cm we haven't tested the coupling's effect on the formation energy against measurement, and it can differ much between functionals and between programs.", "In our tests the cohesive energies of Th to Cm missed by up to 1 eV per atom.", "A label such as Te1 counts that element's sites, in the structure's order.", "The formation energy is relative to bcc Cs, hcp Cd, α-Np and trigonal Te.", "Our list of phases has no other structure of this formula, so none was compared.", "A partly filled 5f shell has several states in r²SCAN, and a calculation can end in one that is up to 0.1 eV per atom above the lowest, with another gap and another ranking of the magnetic orders.", "The moments on neptunium are the spins alone, without the orbital moment, which opposes the spin and is usually as large or larger. The real moments on neptunium, and their order, may be quite different, or they may vanish.", "Neptunium has no stable isotope, so this crystal is radioactive.", "With moments on an open 5f shell, the gap in r²SCAN+rVV10 was typically one to two thirds of HSE06's in our tests, both without spin–orbit coupling, which may narrow them.", "With spin–orbit coupling a gap in r²SCAN+rVV10 is usually too narrow, so it needn't be nearer the real one than the gap without.", "r²SCAN+rVV10 can choose the wrong magnetic order, or give one to a crystal that really has none."], "caution": "Some of these results are doubtful; see the notes after them.", "values": {"formation_energy_eV_per_atom": -1.165, "energy_above_hull_meV_per_atom": 0, "cohesive_energy_eV_per_atom": 3.59, "band_gap_eV": 1.07, "gap_is_direct": false, "least_direct_gap_eV": 1.15, "density_g_per_cm3": 6.27, "volume_Å3_per_atom": 38.21, "magnetic_order": "ferromagnetic", "kind_of_order_is_decided_in_this_method": false, "net_moment_μB_per_formula_unit": 4.0, "formation_energy_with_spin_orbit_eV_per_atom": -1.124, "band_gap_with_spin_orbit_eV": 0.86, "dimensions_of_bonding": 3, "is_polar": false, "nearest_neighbours_Å": {"Cd–Te": 2.8, "Np–Te": 3.18, "Cs–Te": 3.81}, "neighbours": {"Cs": "8 Te (2 at 3.81, 4 at 3.92 and 2 at 4.12 Å)", "Cd": "4 Te (2 at 2.80 and 2 at 2.89 Å) [CdTe₄ tetrahedron, angles 105 to 118°]", "Np": "6 Te (4 at 3.18 and 2 at 3.19 Å) [NpTe₆ octahedron]", "Te1": "2 Cd at 2.89 Å (105° apart), 2 Np at 3.19 Å and 2 Cs at 3.81 Å", "Te2": "1 Cd at 2.80 Å, 2 Np at 3.18 Å and 3 Cs (2 at 3.92 and 1 at 4.12 Å)"}, "shortest_distances_of_other_pairs_Å": {"Cd–Np": 3.84}, "lowest_mixture_of_other_formulas": [{"formula": "Cs2Cd3Te4", "space_group": "Ibam", "share_of_atoms": 0.5, "formation_energy_eV_per_atom": -0.872, "structure_is_from": "the Materials Project"}, {"formula": "Np2Te3", "space_group": "Pnma", "share_of_atoms": 0.278, "formation_energy_eV_per_atom": -1.386, "structure_is_by_analogy": true}, {"formula": "CsNpTe2", "space_group": "P6_3/mmc", "share_of_atoms": 0.222, "formation_energy_eV_per_atom": -1.447, "structure_is_from": "Alexandria"}], "energy_above_that_mixture_meV_per_atom": -23}, "structure": {"cell": {"a": 4.597, "b": 16.638, "c": 11.987}, "sites": [["Cs", "4c", 0, 0.2526, 0.25], ["Cd", "4c", 0, 0.5403, 0.25], ["Np", "4a", 0, 0, 0], ["Te", "4c", 0, 0.9351, 0.25], ["Te", "8f", 0, 0.3728, 0.5503]], "relaxed_in": "r²SCAN+rVV10", "before_relaxation": {"source": "a calculated one from the Open Quantum Materials Database", "space_group": "Cmcm", "cell": {"a": 4.605, "b": 17.209, "c": 11.88}, "sites": [["Cs", "4c", 0, 0.2506, 0.25], ["Cd", "4c", 0, 0.5362, 0.25], ["Np", "4a", 0, 0, 0], ["Te", "4c", 0, 0.9335, 0.25], ["Te", "8f", 0, 0.3781, 0.5475]]}}, "notes_on_the_results": {"notes": ["The hull is built from a list of measured and predicted phases of these elements, in the same method. Most of those were relaxed by a learned potential and then loosely by DFT, which in a few left the potential's cell as it was. Where a further search of such a phase's structure and magnetic order ended lower and lowers the hull, that result counts.", "The lowest orders that were compared lie within 1 meV per magnetic atom of each other, so in this method the crystal would order only below about 10 K, if at all, unless other pairs of spins couple more strongly.", "Through its 4 Te, Cd shares edges with 4 Np, and corners with 2 Cd (Cd–Te–Cd 105°). Through its 6 Te, Np shares edges with 4 Cd and 2 Np, and corners with 2 Np (Np–Te–Np 140°). That count leaves out Cs.", "The magnetic order is undecided, since the lowest states are too close to rank with confidence.", "The gap depends on the order: in r²SCAN+rVV10 and on the same k-points, another state, with opposed spins and no net moment, has a gap that is 0.08 eV wider.", "The band gap is indirect, from Γ to the zone-boundary point k = (0, 1, 0). Both edges of the gap belong to the majority spin. The least direct gap within one spin lies at Γ. Here k is in the reciprocal axes of the conventional cell."]}, "run_times": {"relaxation_and_ground_state": ["The learned potential PET-OMat, first guess at the structure, which DFT may not use (12 atoms): 6 s on 4 vCPUs (AMD EPYC).", "r²SCAN+rVV10 single point, 8 runs (spin-polarised): from 44 s (12 atoms, 20 k-points, light settings) to 3.1 min (12 atoms, 24 k-points) on 4 vCPUs (Intel Xeon), summing to 12 min.", "r²SCAN+rVV10 single point, 5 runs (24 atoms, spin-polarised, light settings): from 25 s to 53 s (both of those: 12 k-points) on 16 vCPUs (Intel Xeon), summing to 2.8 min.", "r²SCAN+rVV10 relaxation, 3 runs (spin-polarised): from 3.3 min (12 atoms, 96 k-points, 3 steps) to 6.9 min (12 atoms, 24 k-points, 10 steps) on 16 vCPUs (Intel Xeon), summing to 14 min.", "r²SCAN+rVV10 single point with band energies, 3 runs (12 atoms, spin-polarised): from 48 s (20 k-points, bands at 9 k-points) to 1.9 min (96 k-points, bands at 25 k-points) on 16 vCPUs (Intel Xeon), summing to 4.3 min.", "r²SCAN+rVV10+SOC single point with band energies, 2 runs (12 atoms, 20 k-points): 4.2 min (bands at 9 k-points) and 10 min (with a search for the band edges over many further k-points) on 16 vCPUs (Intel Xeon).", "Together these used 10 vCPU-hours."]}}